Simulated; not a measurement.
{"property": "binding of a point defect to a dislocation", "host": "Si", "host_structure": "diamond-cubic", "dislocation": "Frank partial of interstitial type", "burgers_vector": "1/3⟨111⟩, 3.14 Å long", "line": "⟨110⟩", "fault_plane": "{111}", "form": "5/7 ring, with every atom fourfold (rings as seen along the line)", "defect": "interstitial Pd", "series": ["Interstitials at the Frank partial of interstitial type in Si, by defect", "Interstitial Pd at the dislocations of Si, by dislocation", "Interstitial Pd at the Frank partial of interstitial type in diamond-cubic elements, by host"], "definition": "The defect's energy in the perfect crystal less that at its best place found at the core, each over the same cell without it, so that a positive value means attraction. The defect is defined by the atoms added and removed, and may take any shape. The main value has the Fermi level at the middle of each method's own gap, and on each side the charge that HSE06 makes stable there, among those found. The cores' own bands keep their filling.", "cell": "A periodic cell of 624 atoms, 15.4 Å long along the line, has two straight dislocations of opposite sign, joined by a ribbon of extrinsic stacking fault. Each lies 19 Å from the nearest other, and the cell was strained to cancel its mean stress, except along the line. One dislocation takes the defect.", "method": "Plane-wave PAW DFT in our DFT code, at 0 K, with no vibrations or spin–orbit coupling. Every run has a cutoff of 330 eV (the middle of its fade, and below the program's default for many elements) and Gaussian smearing of 0.01 eV. r²SCAN relaxed the structures, at its own lattice. The values in HSE06 and a dielectric-dependent r²SCAN hybrid (8.5% exact exchange, which is 1/ε∞ in r²SCAN) are single points on those. Each supercell's energy follows our DFT code's search for lower electronic states, magnetic ones included. The reference is a perfect supercell of 576 atoms with the same length along the line. Forces are under 0.02 eV/Å, at the k-point (¼, ¼, ¼). Charged cells have Kumagai and Oba's correction, with r²SCAN's static permittivity (a mean of 11.7), and the two cells are aligned by the potential at the atoms farthest from the cores. A charge counts only where our own test finds its carriers bound to the defect, and not spread through the cell or along a core. A carrier that only a hybrid's own relaxation would trap is missed.", "search": "At the core the learned potential PET-MAD made 96 relaxations, from unlike hollows and other places and from random leaps. At each charge of the main search another learned potential relaxed 76 starts. In 40 more in all, the interstitial had changed places with a near atom. DFT relaxed 6 structures: the lowest of those, and at other charges its own lowest. The perfect crystal was searched likewise, with 5 in DFT.", "known_errors": "This kind of calculation missed its small check against measurements. In Si, r²SCAN binds neutral O 44% and neutral B 90% more strongly than measured, and neutral Au 53% more weakly, though measurements average over sites. A weaker check of sites, mostly against images of nitride alloys, passed with 9 of 10: in eight cases in GaN, AlN and diamond (four from one experiment) r²SCAN puts the solute on the observed side of the core, as its size alone would, and in GaN it picks the dislocation that gathers more Al, but not the one that gathers more Mg. Binding energies in other hosts, and the charge levels, are unchecked. In 15 repeats, a cell with 1.8 times the atoms changed r²SCAN's binding by 0.025 eV (3%) on average, and by up to 0.08 eV (20%) for a charged dopant in GaAs. In 5, a longer line changed it by 0.016 eV (1%) on average. In 29 random cases, two searches from different seeds, one twice as wide and neither with exchanges of atoms, gave main values within 0.05 eV in 25. For a vacancy and an interstitial in SiC they differed by 0.6 and 0.7 eV (19 and 66%). In 6 cases the energy at some charge differed by over 0.1 eV, so the other charges and the levels are less sure. On 67 bindings in 14 semiconductors, r²SCAN in VASP differed by 0.024 eV (2%) on average, and at most by 0.18 eV (43%), for Cu in InP. That leaves out five in which VASP ended in another spin state, and those in which it gave no value. In 58 tests of r²SCAN, PBEsol and RPBE on small cells, these settings gave forces within 0.5% of those at 600 eV with the default cores.", "charge": {"at_the_core": 0, "in_the_perfect_crystal": 0}, "binding_energy_eV": {"r²SCAN": 1.04, "HSE06": 1.02, "dielectric-dependent r²SCAN hybrid": 1.07}, "agreement": "All find attraction. They span 0.05 eV, or 5% of their mean size.", "by_charge": {"+2": {"r²SCAN at the core": "not calculated", "r²SCAN in the perfect crystal": "leaves holes in a band"}, "0": {"r²SCAN at the core": "5 Si at 2.30–2.75 Å, 0.0 μB", "r²SCAN in the perfect crystal": "10 Si at 2.46–2.76 Å, 0.0 μB", "binding_eV": {"r²SCAN": 1.04, "HSE06": 1.02}}, "−2": {"r²SCAN at the core": "leaves electrons in a band", "r²SCAN in the perfect crystal": "leaves electrons in a band"}}, "charge_levels": {"about": "Transitions between the charges that count, in eV above the perfect crystal's valence edge, so with no shallow, hydrogen-like ones. HSE06 has only the charges that r²SCAN makes stable in or near its gap, at the core or in the crystal. The core's are given only within the window in which the clean core stays neutral, as judged by the clean array's bands and by opening a bond to trap two carriers.", "r²SCAN": {"crystal's_gap": 0.77, "in_the_perfect_crystal": "none found", "window": [0.16, 0.42], "at_the_core": "none found", "binding_eV_with_the_Fermi_level_at_the_window's_ends": [1.04, 1.04]}, "HSE06": {"crystal's_gap": 1.15, "in_the_perfect_crystal": "none found", "window": [0.19, 0.8], "at_the_core": "none found", "binding_eV_with_the_Fermi_level_at_the_window's_ends": [1.02, 1.02]}}, "by_place": {"about": "r²SCAN's binding at each unlike place that it relaxed, with the charge 0 there and in the perfect crystal.", "columns": ["x from the core's middle (Å)", "y", "the clean site's volume (% over the crystal's)", "nearest atoms", "binding (eV)"], "rows": [[-1.3, 1.2, 1.4, "5 Si at 2.30–2.75 Å", 1.04], [-2.4, 1.0, 6.6, "6 Si at 2.37–2.86 Å", 1.01], [-1.9, -1.2, 2.5, "5 Si at 2.32–2.57 Å", 1.0], [-0.8, -2.4, 4.2, "7 Si at 2.44–2.65 Å", 0.79], [-0.3, -2.5, 1.9, "6 Si at 2.36–2.69 Å", 0.77]]}, "structures_in_r²SCAN": {"about": "Of the main states. Atoms are given in Å from the guest, with z along the line, and at the core y normal to {111}. The crystal's nearest neighbours are 2.36 Å apart. An interstitial's clean site is the six nearest atoms of the clean cell. A Löwdin charge depends on its basis, and suits only a comparison of the two places.", "clean_core": {"period_ang": 3.85, "in_7.70_ang_of_line": {"rings_of_3_4_5_or_7_atoms": {"5": 4, "7": 6}, "atoms_without_their_four_usual_neighbours": {}}, "shortest_and_longest_bonds_ang": {"Si–Si": [2.26, 2.54]}, "least_and_greatest_bond_angle_deg": [86, 133]}, "at_the_core": {"ang_from_the_core's_middle": 1.8, "side": "away from the extra half-plane (stretched)", "clean_site's_Voronoi_volume_percent_over_the_crystal's": 1.4, "electron's_potential_energy_at_the_clean_site_over_the_far_atoms'_eV": -0.11, "nearest_atoms": "5 Si at 2.30–2.75 Å", "host_atoms_that_moved_over_0.3_bonds": 0, "Lowdin_charge_e": 0.36, "moment_added_to_the_cell_muB": 0.0, "atoms": ["Pd 0.00 0.00 0.00", "Si -1.63 1.60 -0.33", "Si -1.60 -1.72 0.04", "Si 2.02 -0.29 1.22", "Si 1.38 -1.69 -1.02", "Si 0.55 2.65 -0.47", "Si 1.76 2.03 1.46", "Si -0.62 -2.57 -1.91", "Si -0.60 -2.53 2.09", "Si 1.93 -0.31 -2.79", "Si 1.75 2.01 -2.41", "Si 1.44 -1.64 3.00", "Si -2.76 2.04 1.67", "Si -1.54 1.16 3.54", "Si -2.76 2.04 -2.31"]}, "in_the_perfect_crystal": {"nearest_atoms": "10 Si at 2.46–2.76 Å", "host_atoms_that_moved_over_0.3_bonds": 0, "Lowdin_charge_e": 0.43, "moment_added_to_the_cell_muB": 0.0, "relaxation_volume_from_the_cell's_pressure_ang3": 7.8, "atoms": ["Pd 0.00 0.00 0.00", "Si -2.31 -0.83 0.00", "Si 0.01 2.46 0.00", "Si 1.17 -0.82 2.00", "Si 1.17 -0.82 -2.00", "Si -2.23 1.58 0.00", "Si -1.11 -1.59 1.94", "Si 1.13 1.58 1.94", "Si -1.11 -1.59 -1.94", "Si 1.13 1.58 -1.94", "Si 2.25 -1.59 0.00"]}}, "run_times": ["r²SCAN relaxation of the host alone in the dipole's cell, with a search for lower electronic states, in our DFT code (624 atoms): 403 s on 32 vCPUs (AMD EPYC).", "a search of a defect's sites and shapes, with the learned potential PET-MAD, 2 runs (576 to 624 atoms): 228 to 556 s each on 16 vCPUs (AMD EPYC).", "r²SCAN relaxation of the defect in the dipole's cell, with a search for lower electronic states, in our DFT code, 6 runs (625 atoms): 38 to 56 s each on one H100.", "relaxations with a learned potential, and not DFT, 8 runs (577 to 625 atoms): 5 to 33 s each on one shared H100.", "HSE06 single point of the defect in the dipole's cell, with a search for lower electronic states, in our DFT code (625 atoms): 62 s on one H100.", "HSE06 single point of the host alone in the dipole's cell, with a search for lower electronic states, in our DFT code (624 atoms): 51 s on one H200.", "r²SCAN relaxation of carriers that the clean core traps, in the dipole's cell, with a search for lower electronic states, in our DFT code, 2 runs (624 atoms): 420 to 443 s each on 32 vCPUs (AMD EPYC).", "dielectric-dependent r²SCAN hybrid single point of the defect in the dipole's cell, with a search for lower electronic states, in our DFT code (625 atoms): 78 s on one H100.", "dielectric-dependent r²SCAN hybrid single point of the host alone in the dipole's cell, with a search for lower electronic states, in our DFT code (624 atoms): 70 s on one H100.", "r²SCAN relaxation of the host alone in the perfect supercell, with a search for lower electronic states, in our DFT code (576 atoms): 321 s on 32 vCPUs (AMD EPYC).", "r²SCAN relaxation of the defect in the perfect supercell, with a search for lower electronic states, in our DFT code, 5 runs (577 atoms): 36 to 53 s each on one H100.", "HSE06 single point of the defect in the perfect supercell, with a search for lower electronic states, in our DFT code (577 atoms): 53 s on one H100.", "HSE06 single point of the host alone in the perfect supercell, with a search for lower electronic states, in our DFT code (576 atoms): 47 s on one H100.", "dielectric-dependent r²SCAN hybrid single point of the defect in the perfect supercell, with a search for lower electronic states, in our DFT code (577 atoms): 66 s on one H100.", "dielectric-dependent r²SCAN hybrid single point of the host alone in the perfect supercell, with a search for lower electronic states, in our DFT code (576 atoms): 56 s on one H200."]}